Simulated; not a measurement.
{"material": "amorphous La₀.₆B₀.₄O₁.₅ on monolayer WS₂", "family": "amorphous insulators on monolayer channels", "design": {"channel": "WS2", "host": "La", "guest": "B", "share": 0.4, "nitrogen": 0}, "what": "one cell of amorphous La₀.₆B₀.₄O₁.₅", "formula": "La24B16O60", "method": "Quenched from the melt with the learned potential PET-MAD, which also gave the vibrations, and relaxed with its cell in r²SCAN (our DFT code). The gap with vibrations is from one snapshot, so its difference from the gap at rest is noisy. A gap is at Γ. It passes over one filled level for every 20 anions, and up to as many empty ones that are spread over fewer than ten atoms. The optical permittivity is from r²SCAN in VASP.", "check_against_measurements": {"summary": "This method failed its check, against 20 barriers for holes by photoemission on MoS₂ and WS₂ of one or more layers. A change of insulator was 1.31 eV off (root mean square), where 0.5 was allowed and predicting no change gives 1.28. The values were 1.0 eV off, and the worst, one each of TiO₂ and ZnO, 2.5 eV. Three changes of channel on silica were 0.95 eV off, against 0.57. Six conduction edges by internal photoemission were from 0.4 eV too low to 1.4 eV too high. These figures are from before hydrogen was tethered to the anions in the melt. The channel's gap, which the barrier for electrons subtracts, is unchecked, as are the density, the permittivity and the bonds.", "properties": {}}, "caveats": ["By our own rule, a cell is partly crystallised if its cations' strongest Bragg peak is over half a perfect crystal's. Glassy ones have 0.15 to 0.4 of it, and some lie between.", "The hybrid's gaps of these glasses can miss those of real films by about 2 eV either way. Silica's is 9.9 eV against a measured 8.9 (Afanas'ev and Stesmans, 2000)."], "quench_ps": 14.4, "partly_crystallised": false, "density_g_cm3": 4.902, "optical_permittivity_zz": 3.424, "gap_ev": {"r2scan": 4.338, "hse06": 5.427, "dielectric_dependent_pbe0": 6.555, "dielectric_dependent_pbe0_with_vibrations": 6.321}, "cations": {"B": {"anions_around": 3.0, "median_bond_angstrom": 1.378}, "La": {"anions_around": 7.208, "median_bond_angstrom": 2.511}}, "largest_force_left_ev_angstrom": 0.024, "structure_from_learned_potential": {"lattice_angstrom": [[11.477, 0.0, 0.0], [0.0, 11.477, 0.0], [0.0, 0.0, 11.477]], "sites_fractional": [["La", 0.6805, 0.8581, 0.1029], ["La", 0.9227, 0.0565, 0.9336], ["O", 0.0174, 0.0232, 0.0993], ["B", 0.8672, 0.8117, 0.8442], ["B", 0.916, 0.3668, 0.9761], ["O", 0.1708, 0.9233, 0.6048], ["La", 0.3211, 0.4379, 0.7523], ["B", 0.593, 0.4389, 0.1678], ["O", 0.5778, 0.1898, 0.6489], ["O", 0.6868, 0.4796, 0.8665], ["La", 0.8398, 0.5991, 0.9816], ["O", 0.8903, 0.4061, 0.0871], ["La", 0.658, 0.29, 0.4786], ["B", 0.6059, 0.5628, 0.8373], ["O", 0.8956, 0.7058, 0.8002], ["O", 0.8574, 0.9072, 0.7688], ["O", 0.3852, 0.0437, 0.9283], ["La", 0.376, 0.3849, 0.2935], ["O", 0.2004, 0.9368, 0.2288], ["O", 0.876, 0.2655, 0.9241], ["B", 0.1625, 0.9346, 0.3409], ["La", 0.4114, 0.2427, 0.007], ["La", 0.0021, 0.3087, 0.7337], ["O", 0.0208, 0.6433, 0.0525], ["O", 0.5348, 0.9064, 0.9612], ["O", 0.5737, 0.1276, 0.3877], ["O", 0.1095, 0.2782, 0.0384], ["O", 0.2893, 0.7876, 0.0324], ["La", 0.7579, 0.7109, 0.6031], ["O", 0.0203, 0.1057, 0.7384], ["La", 0.0782, 0.6447, 0.6918], ["O", 0.0744, 0.0017, 0.3798], ["B", 0.4518, 0.4905, 0.5071], ["O", 0.496, 0.7675, 0.167], ["B", 0.4671, 0.2023, 0.6985], ["La", 0.4048, 0.6236, 0.0547], ["La", 0.219, 0.0394, 0.7779], ["La", 0.6821, 0.2737, 0.8269], ["O", 0.8143, 0.7147, 0.1929], ["B", 0.4644, 0.9613, 0.883], ["O", 0.9717, 0.4458, 0.9029], ["O", 0.1447, 0.4319, 0.661], ["La", 0.3817, 0.9417, 0.1241], ["La", 0.8071, 0.4876, 0.2789], ["B", 0.5398, 0.0533, 0.3045], ["La", 0.0942, 0.8308, 0.0493], ["O", 0.7241, 0.4919, 0.5389], ["O", 0.5747, 0.7791, 0.5532], ["O", 0.456, 0.3704, 0.4954], ["O", 0.7966, 0.3376, 0.6573], ["O", 0.7174, 0.9561, 0.6323], ["O", 0.6404, 0.6643, 0.7819], ["O", 0.197, 0.2492, 0.8495], ["O", 0.444, 0.5531, 0.4042], ["O", 0.3213, 0.16, 0.1597], ["O", 0.662, 0.5276, 0.1285], ["O", 0.5732, 0.0596, 0.184], ["La", 0.1222, 0.1484, 0.2086], ["B", 0.7638, 0.7397, 0.3003], ["O", 0.1194, 0.6208, 0.502], ["O", 0.8458, 0.828, 0.9602], ["La", 0.1098, 0.4807, 0.1281], ["O", 0.2115, 0.8472, 0.412], ["O", 0.1769, 0.3393, 0.298], ["O", 0.4641, 0.2738, 0.7974], ["O", 0.4424, 0.5422, 0.6129], ["La", 0.4809, 0.7529, 0.3757], ["La", 0.0161, 0.7247, 0.3819], ["O", 0.3769, 0.14, 0.6568], ["O", 0.0949, 0.9236, 0.881], ["O", 0.2578, 0.4057, 0.9679], ["O", 0.9438, 0.7951, 0.5515], ["O", 0.0118, 0.2309, 0.523], ["O", 0.6111, 0.1978, 0.0272], ["O", 0.4555, 0.9316, 0.7679], ["O", 0.8021, 0.673, 0.3925], ["O", 0.487, 0.4129, 0.1148], ["O", 0.2617, 0.6331, 0.7682], ["B", 0.8117, 0.4485, 0.6073], ["La", 0.5227, 0.9941, 0.5668], ["O", 0.6808, 0.8227, 0.3118], ["O", 0.0027, 0.537, 0.3023], ["O", 0.466, 0.9638, 0.3328], ["O", 0.8279, 0.1451, 0.4795], ["B", 0.9052, 0.2331, 0.4666], ["O", 0.4878, 0.5532, 0.8647], ["B", 0.2455, 0.8729, 0.5295], ["B", 0.7596, 0.9821, 0.7381], ["La", 0.9643, 0.0043, 0.5699], ["B", 0.1824, 0.3109, 0.9506], ["O", 0.7511, 0.0519, 0.0814], ["O", 0.915, 0.5062, 0.6235], ["O", 0.8766, 0.3319, 0.402], ["O", 0.3575, 0.8439, 0.5516], ["B", 0.6521, 0.1118, 0.0964], ["O", 0.2906, 0.5446, 0.1949], ["O", 0.6184, 0.3825, 0.2728], ["La", 0.0806, 0.4238, 0.4563], ["La", 0.4419, 0.7226, 0.7186], ["O", 0.7397, 0.0719, 0.8096]]}, "structure_after_r2scan": {"lattice_angstrom": [[11.565, -0.062, 0.141], [-0.062, 11.383, -0.152], [0.141, -0.152, 11.497]], "sites_fractional": [["La", 0.6772, 0.8614, 0.1026], ["La", 0.9239, 0.0582, 0.9344], ["O", 0.0154, 0.0227, 0.0984], ["B", 0.8682, 0.8084, 0.8461], ["B", 0.9172, 0.3657, 0.9786], ["O", 0.1685, 0.9179, 0.6046], ["La", 0.3183, 0.4386, 0.7513], ["B", 0.5945, 0.434, 0.173], ["O", 0.58, 0.1917, 0.6521], ["O", 0.6858, 0.4851, 0.8697], ["La", 0.8441, 0.5995, 0.9891], ["O", 0.8937, 0.4039, 0.0914], ["La", 0.6565, 0.2903, 0.4791], ["B", 0.6077, 0.5666, 0.8358], ["O", 0.9052, 0.7031, 0.8041], ["O", 0.8536, 0.9008, 0.77], ["O", 0.38, 0.0414, 0.9322], ["La", 0.371, 0.3794, 0.2951], ["O", 0.1951, 0.933, 0.2257], ["O", 0.8735, 0.2659, 0.9236], ["B", 0.1658, 0.9351, 0.3411], ["La", 0.4101, 0.2423, 0.0093], ["La", 0.0019, 0.3124, 0.732], ["O", 0.0231, 0.6447, 0.0626], ["O", 0.5316, 0.9069, 0.9607], ["O", 0.5795, 0.122, 0.3909], ["O", 0.1149, 0.2698, 0.0338], ["O", 0.2892, 0.7831, 0.0346], ["La", 0.757, 0.7143, 0.5991], ["O", 0.021, 0.1076, 0.7377], ["La", 0.084, 0.6533, 0.6857], ["O", 0.0777, 0.0009, 0.384], ["B", 0.45, 0.4874, 0.5067], ["O", 0.4944, 0.7646, 0.1648], ["B", 0.4689, 0.2035, 0.7017], ["La", 0.4019, 0.6177, 0.0558], ["La", 0.219, 0.0409, 0.7739], ["La", 0.6826, 0.2759, 0.8293], ["O", 0.8091, 0.7156, 0.186], ["B", 0.4619, 0.961, 0.8849], ["O", 0.9768, 0.4444, 0.9083], ["O", 0.1457, 0.4364, 0.6563], ["La", 0.3811, 0.9389, 0.1264], ["La", 0.8062, 0.4849, 0.2823], ["B", 0.5396, 0.0517, 0.3053], ["La", 0.0962, 0.8317, 0.0452], ["O", 0.73, 0.4932, 0.5363], ["O", 0.5738, 0.7778, 0.5488], ["O", 0.453, 0.3663, 0.4919], ["O", 0.7951, 0.3437, 0.6607], ["O", 0.7188, 0.951, 0.6357], ["O", 0.6431, 0.665, 0.7756], ["O", 0.194, 0.2559, 0.8378], ["O", 0.4417, 0.5511, 0.4066], ["O", 0.3212, 0.1645, 0.1662], ["O", 0.6682, 0.5186, 0.1321], ["O", 0.5699, 0.0623, 0.1845], ["La", 0.1216, 0.1466, 0.2101], ["B", 0.7608, 0.7421, 0.2949], ["O", 0.1229, 0.6287, 0.4942], ["O", 0.8432, 0.8271, 0.9621], ["La", 0.1095, 0.4773, 0.1293], ["O", 0.2237, 0.8541, 0.4079], ["O", 0.1706, 0.3375, 0.2969], ["O", 0.4632, 0.2762, 0.8013], ["O", 0.4448, 0.5383, 0.6145], ["La", 0.4773, 0.7511, 0.3745], ["La", 0.0176, 0.728, 0.3764], ["O", 0.3802, 0.1403, 0.6572], ["O", 0.0958, 0.925, 0.8773], ["O", 0.2602, 0.405, 0.9671], ["O", 0.9422, 0.7984, 0.5459], ["O", 0.0066, 0.2337, 0.5228], ["O", 0.6078, 0.1986, 0.0275], ["O", 0.4573, 0.9336, 0.7684], ["O", 0.7998, 0.6781, 0.3861], ["O", 0.4883, 0.4111, 0.121], ["O", 0.263, 0.6365, 0.7668], ["B", 0.8143, 0.4509, 0.6062], ["La", 0.528, 0.9927, 0.568], ["O", 0.6776, 0.8248, 0.3087], ["O", 0.9997, 0.5371, 0.3029], ["O", 0.463, 0.9634, 0.3323], ["O", 0.8246, 0.1431, 0.4833], ["B", 0.9013, 0.2321, 0.4672], ["O", 0.4894, 0.5588, 0.864], ["B", 0.2482, 0.8732, 0.5283], ["B", 0.7604, 0.979, 0.741], ["La", 0.9628, 0.0066, 0.5697], ["B", 0.1842, 0.3098, 0.9455], ["O", 0.7481, 0.0559, 0.0807], ["O", 0.9189, 0.5078, 0.6184], ["O", 0.8744, 0.3274, 0.3998], ["O", 0.3578, 0.8441, 0.5542], ["B", 0.6486, 0.1146, 0.0961], ["O", 0.2886, 0.5389, 0.1978], ["O", 0.6165, 0.3778, 0.2766], ["La", 0.0756, 0.4276, 0.4556], ["La", 0.4446, 0.7228, 0.719], ["O", 0.7436, 0.0732, 0.8109]]}, "run_times": ["r²SCAN and HSE06 on the channel in our DFT code, 2 runs (3 to 12 atoms): 22 to 28 s each on 16 vCPUs (AMD EPYC, Intel Xeon).", "melt, quench and vibrations of the glass with PET-MAD, 6 runs (100 atoms): 2,052 to 2,520 s each on 4 vCPUs (AMD EPYC).", "r²SCAN relaxation of the glass in our DFT code, 6 runs (100 atoms): 241 to 827 s each on 16 vCPUs (AMD EPYC).", "levels of the glass in our DFT code, once with HSE06 and twice with dielectric-dependent PBE0, 6 runs (100 atoms): 228 to 467 s each on 16 vCPUs (AMD EPYC).", "melt and quench of the film with PET-MAD, 16 runs (127 atoms): 1,413 to 3,578 s each on 4 vCPUs (AMD EPYC).", "relaxation of the sheet on the film with PET-MAD and D3, 16 runs (163 atoms): 256 to 746 s each on 4 vCPUs (AMD EPYC, Intel Xeon).", "r²SCAN+rVV10 relaxation of the stack in our DFT code, 16 runs (163 atoms): 65 to 200 s each on 16 vCPUs (AMD EPYC)."]}